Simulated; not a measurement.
{"formula": "Na2UNp2Se6", "space_group": "C2/m", "property": "effective masses", "method": {"name": "r²SCAN+rVV10 without spin–orbit coupling or phonons, as the bare bands' conductivity masses, averaged over each edge's carriers at 300 K", "program": "The DFT code and BoltzTraP2 26.3.1", "known_error": "We have no test on magnets or on f bands, whose masses depend strongly on the functional."}, "notes": ["A carrier's mass is the harmonic mean over directions.", "The distance to the next band is the least at one k-point, among the states within 0.1 eV of the edge.", "The masses are averaged over magnetic domains.", "A density-of-states mass is that of one band with both spins which would hold as many carriers.", "The moments are held in their order, which a real crystal may have lost at 300 K. Another order, even of nearly the same energy, can halve or double a heavy mass.", "In reality an actinide's 5f bands are much changed by spin–orbit coupling and by correlation, which are left out, so the figures for any edge that is made of them are only a rough guide.", "Coordinates of k are in the reciprocal axes of the conventional cell.", "The remaining notes are on the crystal's structure and ground state.", "A partly filled 5f shell has several states in r²SCAN, and a calculation can end in one that is up to 0.1 eV per atom above the lowest, with another gap and another ranking of the magnetic orders.", "The ground state's moments on uranium and neptunium are the spins alone, without the orbital moments that spin–orbit coupling brings. The real moments on uranium and neptunium, and their order, may be quite different, or they may vanish.", "r²SCAN puts the filled 5f levels of uranium and neptunium too high and the empty ones too low, so the real gap may be much wider than r²SCAN's.", "r²SCAN+rVV10 can choose the wrong magnetic order, or give one to a crystal that really has none."], "caution": "Some of these results are doubtful; see the notes after them.", "values": {"electron_mass_mₑ": 1.6, "electron_masses_by_direction_mₑ": {"along b": 0.85, "along a": 1.5, "normal to the ab plane": 30}, "electron_density_of_states_mass_mₑ": 2.3, "effective_density_of_conduction_states_at_300_K_per_cm3": 8.8e+19, "conduction_bottom_at": "zone-boundary point k = (0.5, 0.5, −0.5)", "distance_to_the_next_conduction_band_of_its_spin_eV": 0.29, "distance_to_the_conduction_bottom_of_the_other_spin_eV": 1.12, "hole_mass_mₑ": 1.0, "hole_masses_by_direction_mₑ": {"at 2° from a": 0.54, "along b": 0.96, "at 2° from the normal to the ab plane": 19}, "hole_density_of_states_mass_mₑ": 1.1, "effective_density_of_valence_states_at_300_K_per_cm3": 2.9e+19, "valence_top_at": "Γ", "distance_to_the_next_valence_band_of_its_spin_eV": 0.42, "distance_to_the_valence_top_of_the_other_spin_eV": 1.73}, "structure": {"cell": {"a": 7.304, "b": 12.624, "c": 7.208, "beta": 109.7}, "sites": [["Na", "4g", 0, 0.1689, 0], ["U", "2c", 0, 0, 0.5], ["Np", "4h", 0, 0.3343, 0.5], ["Se", "4i", 0.2451, 0, 0.2665], ["Se", "8j", 0.2407, 0.1649, 0.7334]], "relaxed_in": "r²SCAN+rVV10", "starting_structure": "a calculated one from the Alexandria database"}, "ground_state": {"method": "r²SCAN+rVV10", "program": "dft", "energy_above_hull_meV_per_atom": 20, "magnetic_order": "ferromagnetic", "kind_of_order_is_decided_in_this_method": false}, "notes_on_the_results": {"notes": ["HSE06 puts the conduction bottom at zone-boundary point k = (0, 1, 0.5), so the electrons' masses may differ from these.", "The gap of these bands, 0.17 eV, is well under HSE06's, 1.34, so their edges may be other states than the real ones, or have other shapes.", "The remaining notes are on the crystal's structure and ground state.", "The magnetic order is undecided, since an order that lay near or below parallel spins in rougher runs has no final run on this structure.", "A distortion to a lower symmetry strains the crystal by up to 0.2% and shifts atoms by up to 0.01 Å, which is averaged out in the structure that is given."]}, "run_times": {"this_property": ["r²SCAN+rVV10 single point with band energies, 5 runs (11 atoms, 5×5×5 k-mesh, spin-polarised): from 9.1 min (bands at 106 k-points) to 24 min (bands at 320 k-points) on 16 vCPUs (Intel Xeon), summing to 81 min.", "BoltzTraP2, band interpolation and Boltzmann transport (11 atoms, 5 bands, 630 irreducible k-points): 8 s on 4 vCPUs (Intel Xeon).", "Together these used 22 vCPU-hours."]}}